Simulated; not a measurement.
{"material": "amorphous Al₃₉Hf₃₇Mg₂₄ oxide", "nominal_atomic_percent": {"Al": 15.2, "Hf": 14.42, "Mg": 9.36, "O": 61.01}, "how_its_cells_were_made": "The learned potential PET-MAD-S 1.6 cooled 6 melts of about 103 atoms (starting temperature 4100 to 4300 K) at 90 to 95 K/ps, with its pressure corrected to DFT's, to 45% of their starting temperature, and then to 300 K in a few ps. VASP, in r²SCAN+rVV10 without spin, then relaxed each glass's atoms and volume at 0 K. Springs kept the hot anions from pairing. So fast a quench leaves more disorder than a real glass has, and the composition may really crystallise or unmix.", "cell": "Number 1 of 6. One cell's values scatter about the glass's.", "atoms_in_the_cell": {"Al": 16, "Hf": 15, "Mg": 10, "O": 64}, "structure": {"method": "A learned potential's quench, last relaxed in r²SCAN+rVV10 by our DFT code.", "cubic_cell_side_angstrom": 10.761, "positions_angstrom": {"Al": [[10.41, 2.57, 6.92], [6.63, 3.02, 1.08], [7.29, 5.61, 5.31], [4.84, 1.21, 1.61], [0.41, 9.4, 3.81], [9.4, 5.62, 0.05], [9.26, 5.4, 7.94], [6.62, 8.21, 8.75], [3.51, 10.65, 4.1], [1.74, 0.33, 6.48], [6.52, 5.43, 9.67], [0.48, 3.67, 9.6], [10.76, 8.37, 1.16], [9.84, 8.19, 9.15], [6.54, 10.05, 4.85], [2.55, 3.28, 6.0]], "Hf": [[4.68, 7.43, 3.8], [2.44, 5.71, 2.09], [3.95, 4.01, 9.71], [8.09, 10.15, 0.15], [4.87, 1.34, 6.84], [4.2, 6.33, 6.9], [1.98, 1.78, 1.08], [1.86, 6.73, 9.86], [9.26, 8.2, 6.24], [5.07, 3.86, 4.05], [0.73, 10.65, 9.21], [0.96, 3.48, 3.62], [3.11, 9.39, 1.3], [7.78, 7.65, 2.67], [5.21, 0.86, 9.67]], "Mg": [[7.22, 3.11, 6.98], [1.62, 8.13, 6.49], [8.73, 0.78, 5.22], [4.86, 7.06, 0.62], [8.82, 10.58, 2.82], [8.04, 0.24, 7.92], [8.51, 4.56, 2.8], [10.48, 6.05, 4.69], [3.64, 8.9, 8.48], [9.8, 2.39, 0.99]], "O": [[9.77, 8.6, 2.69], [6.34, 7.12, 10.11], [7.84, 9.91, 6.21], [5.85, 4.2, 0.01], [3.19, 4.62, 6.81], [9.95, 4.22, 3.97], [6.02, 6.93, 2.21], [3.44, 5.71, 0.14], [3.3, 0.86, 2.55], [2.13, 3.74, 1.74], [8.72, 6.13, 1.6], [0.93, 6.79, 1.01], [5.58, 2.93, 5.83], [3.37, 7.52, 5.44], [4.15, 9.37, 3.18], [2.06, 9.9, 7.72], [0.68, 8.71, 10.06], [2.54, 7.18, 8.01], [8.79, 1.99, 6.65], [7.4, 9.43, 1.84], [5.56, 6.01, 5.4], [0.81, 3.09, 5.71], [7.01, 4.48, 3.99], [5.17, 5.16, 8.54], [1.34, 5.52, 3.71], [8.44, 6.82, 4.61], [10.1, 10.66, 4.33], [3.05, 3.2, 4.33], [4.72, 10.47, 0.63], [0.24, 8.09, 5.03], [10.37, 4.18, 0.23], [1.25, 9.35, 2.19], [5.24, 7.91, 7.74], [6.57, 1.55, 8.08], [3.94, 2.2, 0.29], [9.32, 0.53, 1.09], [0.47, 1.96, 2.38], [3.36, 8.24, 10.36], [10.26, 3.83, 8.13], [1.95, 10.32, 4.89], [8.22, 3.27, 1.5], [4.26, 2.39, 8.59], [6.54, 1.36, 0.44], [10.55, 8.84, 7.59], [0.72, 1.99, 10.13], [4.52, 10.58, 8.17], [2.92, 1.61, 6.45], [9.45, 10.53, 9.25], [6.78, 9.92, 9.31], [10.38, 6.41, 9.37], [0.46, 1.08, 7.44], [8.23, 5.17, 9.48], [6.44, 8.43, 4.28], [2.08, 0.01, 0.03], [9.17, 8.38, 0.08], [5.49, 2.65, 2.46], [4.92, 0.04, 5.24], [3.43, 7.48, 2.05], [8.27, 7.83, 8.13], [7.85, 4.93, 6.84], [10.04, 6.33, 6.65], [1.96, 4.55, 9.37], [4.13, 5.42, 3.25], [7.36, 0.5, 3.94]]}}, "density": {"method": "The volume that VASP's r²SCAN+rVV10 gave after the learned potential's quench.", "known_error": "It was 4% from the measured density (root mean square) in 45 oxide glasses and dense films.", "g_per_cm3": 5.83}, "thermal_conductivity": {"method": "Calculated by the harmonic theory of Allen and Feldman, in r²SCAN+rVV10 without spin, by our plane-wave PAW DFT code. That relaxed the cell's atoms again at its volume, to 0.003 eV/Å, and found its force constants by perturbation theory, at 500 eV and Γ. They were interpolated to 4×4×4 wavevectors, with the long-ranged forces of the Born charges. A mode's diffusivity sums its couplings to the others by the heat flux, and we gave that sum's delta function a Gaussian's standard deviation of 1.2 meV, which is four spacings of the lower half of the modes. The modes have Bose–Einstein statistics, and the structure is frozen at every temperature. Anharmonicity, the long free paths of sound waves, any electrons' heat and a film's interfaces are left out.", "known_error": "It usually reads low, and it failed its check on films. For about 55 bulk oxide glasses at room temperature, it gave a median 0.8 of the measured value, and 0.65 to 1.1 for eight in ten. About a quarter of those were measured as diffusivities, which we multiplied by our own heat capacities. For 19 oxide and nitride films the median was 0.8 too, but that range was 0.5 to 1.6, and it predicted the changes between one laboratory's films no better than assuming none. In–Zn and In–Ga–Zn oxides read 0.45 to 0.75, and no oxide of Hf or Zr could be checked. Other temperatures are nearly unchecked, and the cold values can be much lower still, as Si₃N₄'s was at 100 K.", "at_300_k_w_per_m_k": 0.935, "along_x_y_and_z_at_300_k_w_per_m_k": [0.897, 0.902, 1.0], "by_temperature_w_per_m_k": {"100 K": 0.392, "150 K": 0.588, "200 K": 0.741, "250 K": 0.853, "300 K": 0.935, "400 K": 1.04, "500 K": 1.1, "600 K": 1.13}}, "dielectric_response": {"method": "Perturbation theory in r²SCAN+rVV10 by our DFT code, on a shifted 2×2×2 mesh, with the ions' part from the harmonic modes at Γ. One soft mode can dominate that part in a cell.", "known_error": "These weren't themselves checked against measurements. In 356 oxide cells both constants were a median 2% above those of a method in VASP, whose static constant erred by about 25% against measured oxides. That one was 1.6 to 1.8 times too high for five of nine films with much La or Zr, and only 0.4 to 0.6 of the four highest measured constants, those of Nb₂O₅, SrTa₂O₆, LaLuO₃ and a bismuth borate.", "electronic_dielectric_constant": 3.42, "static_dielectric_constant": 12.8, "mean_born_charges_e": {"Al": 2.81, "Hf": 4.68, "Mg": 2.03, "O": -2.12}}, "run_times": ["r²SCAN+rVV10 relaxation, perturbation theory with a field and Allen–Feldman sums in our DFT code (105 atoms): 631 s on 16 vCPUs (AMD EPYC)."]}